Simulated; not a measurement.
{"formula": "W3Se2S4", "space_group": "P3m1", "property": "shifts of the vibrations at Γ with pressure", "method": {"name": "harmonic modes at Γ, from force constants by displacements in r²SCAN+rVV10, in cells with 2% less and more volume, with the shape and atoms relaxed", "program": "The DFT code, with our own scripts for the modes and their slopes", "known_error": "In our tests on 14 insulators without moments, half of 62 measured slopes, all under 10 cm⁻¹ per GPa, were met within 0.4, and nine in ten within 1.1."}, "notes": ["A Grüneisen parameter is −d ln ν/d ln V, and a slope is that times the frequency over the bulk modulus, both at zero pressure and 0 K.", "Under 50 cm⁻¹ neither a Grüneisen parameter nor a slope counts as a value, since a small error in the forces can change them much.", "In our tests, two codes' Grüneisen parameters differed by up to 0.15 for lines above 170 cm⁻¹, and mostly by up to 0.4 for those from 90 to 150, and none under 90 was compared. For a line near 90 cm⁻¹ that pressure softens fast, they were −5.9 and −4.4.", "Polar modes are taken at their transverse frequencies.", "The values leave out spin–orbit coupling.", "The remaining notes are on the crystal's structure and ground state.", "With spin–orbit coupling a gap in r²SCAN+rVV10 is usually too narrow, so it needn't be nearer the real one than the gap without."], "caution": "Some of these results are doubtful; see the notes after them.", "values": {"highest_mode_slope_cm-1_per_GPa": 3.5, "highest_mode_gruneisen_parameter": 0.29, "least_gruneisen_parameter_of_modes_from_50_cm-1": 0.13, "modes": [{"frequency_cm-1": 4, "symmetry": "E", "allowed_in": "Raman and infrared", "gruneisen_parameter": null, "slope_cm-1_per_GPa": null, "kinetic_energy_and_motion": "W 65%, Se 21%"}, {"frequency_cm-1": 21, "symmetry": "E", "allowed_in": "Raman and infrared", "gruneisen_parameter": null, "slope_cm-1_per_GPa": null, "kinetic_energy_and_motion": "W 72%, S 22%"}, {"frequency_cm-1": 31, "symmetry": "A1", "allowed_in": "Raman and infrared", "gruneisen_parameter": null, "slope_cm-1_per_GPa": null, "kinetic_energy_and_motion": "W 64%, Se 25%"}, {"frequency_cm-1": 37, "symmetry": "A1", "allowed_in": "Raman and infrared", "gruneisen_parameter": null, "slope_cm-1_per_GPa": null, "kinetic_energy_and_motion": "W 74%, S 24%"}, {"frequency_cm-1": 177, "symmetry": "E", "allowed_in": "Raman and infrared", "gruneisen_parameter": 0.14, "slope_cm-1_per_GPa": 0.7, "kinetic_energy_and_motion": "Se 100%; stretches W–Se"}, {"frequency_cm-1": 253, "symmetry": "E", "allowed_in": "Raman and infrared", "gruneisen_parameter": 0.13, "slope_cm-1_per_GPa": 0.9, "kinetic_energy_and_motion": "Se 54%, W 46%; stretches W–Se"}, {"frequency_cm-1": 255, "symmetry": "A1", "allowed_in": "Raman and infrared", "gruneisen_parameter": 0.26, "slope_cm-1_per_GPa": 1.8, "kinetic_energy_and_motion": "Se 100%; stretches W–Se"}, {"frequency_cm-1": 292, "symmetry": "E", "allowed_in": "Raman and infrared", "gruneisen_parameter": 0.18, "slope_cm-1_per_GPa": 1.5, "kinetic_energy_and_motion": "S 100%; stretches W–S"}, {"frequency_cm-1": 293, "symmetry": "E", "allowed_in": "Raman and infrared", "gruneisen_parameter": 0.25, "slope_cm-1_per_GPa": 2.0, "kinetic_energy_and_motion": "S 100%; stretches W–S"}, {"frequency_cm-1": 317, "symmetry": "A1", "allowed_in": "Raman and infrared", "gruneisen_parameter": 0.18, "slope_cm-1_per_GPa": 1.6, "kinetic_energy_and_motion": "Se 54%, W 46%; stretches W–Se"}, {"frequency_cm-1": 350, "symmetry": "E", "allowed_in": "Raman and infrared", "gruneisen_parameter": 0.2, "slope_cm-1_per_GPa": 1.9, "kinetic_energy_and_motion": "S 74%, W 26%; stretches W–S"}, {"frequency_cm-1": 350, "symmetry": "E", "allowed_in": "Raman and infrared", "gruneisen_parameter": 0.2, "slope_cm-1_per_GPa": 1.9, "kinetic_energy_and_motion": "S 74%, W 26%; stretches W–S"}, {"frequency_cm-1": 420, "symmetry": "A1", "allowed_in": "Raman and infrared", "gruneisen_parameter": 0.18, "slope_cm-1_per_GPa": 2.0, "kinetic_energy_and_motion": "S 100%; stretches W–S"}, {"frequency_cm-1": 422, "symmetry": "A1", "allowed_in": "Raman and infrared", "gruneisen_parameter": 0.28, "slope_cm-1_per_GPa": 3.3, "kinetic_energy_and_motion": "S 100%; stretches W–S"}, {"frequency_cm-1": 432, "symmetry": "A1", "allowed_in": "Raman and infrared", "gruneisen_parameter": 0.21, "slope_cm-1_per_GPa": 2.5, "kinetic_energy_and_motion": "S 75%, W 25%; stretches W–S"}, {"frequency_cm-1": 435, "symmetry": "A1", "allowed_in": "Raman and infrared", "gruneisen_parameter": 0.29, "slope_cm-1_per_GPa": 3.5, "kinetic_energy_and_motion": "S 75%, W 25%; stretches W–S"}], "bulk_modulus_GPa": 36, "percent_change_of_axes_for_1_percent_of_volume": {"a": 0.1, "c": 0.8}}, "structure": {"cell": {"a": 3.21, "c": 19.662}, "sites": [["W", "1a", 0, 0, 0], ["W", "1a", 0, 0, 0.3569], ["W", "1b", "1/3", "2/3", 0.6729], ["Se", "1b", "1/3", "2/3", 0.0864], ["Se", "1b", "1/3", "2/3", 0.9136], ["S", "1a", 0, 0, 0.5941], ["S", "1a", 0, 0, 0.7517], ["S", "1b", "1/3", "2/3", 0.2781], ["S", "1b", "1/3", "2/3", 0.4357]], "relaxed_in": "r²SCAN+rVV10", "starting_structure": "a calculated one from the Alexandria database"}, "ground_state": {"method": "r²SCAN+rVV10", "program": "dft", "energy_above_hull_meV_per_atom": 20, "magnetic_order": "none"}, "notes_on_the_results": {"notes": ["The line at 4 cm⁻¹ would turn imaginary within the range of volume, so its slope holds only close to the relaxed crystal.", "The lowest frequency is too near zero to tell whether the crystal would distort, since for such a vibration a real one under 20 cm⁻¹ can't be told from an imaginary one.", "Its harmonic spectrum, by frozen waves, has a mode of 9i cm⁻¹ at A, so the crystal may distort at 0 K, and all of this is for the undistorted structure.", "The remaining notes are on the crystal's structure and ground state.", "At its size, the gap in r²SCAN+rVV10 is typically 20 to 40% too narrow, by our tests, and can be under half the real one."]}, "run_times": {"this_property": ["r²SCAN+rVV10 relaxation in a fixed cell, 5 runs (9 atoms, 288 k-points): from 9 s (1 step) to 23 s (5 steps) on 16 vCPUs (AMD EPYC), summing to 81 s.", "r²SCAN+rVV10 finite-difference Γ-point phonons with their ground state, 4 runs (9 atoms): from 45 s (200 k-points) to 5.6 min (450 k-points) on 16 vCPUs, summing to 9.4 min.", "Together these used 2.9 vCPU-hours."]}}